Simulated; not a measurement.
{"formula": "MgIn2TiO6", "space_group": "R3", "property": "surface energy and band edges", "of": {"face": "(1 0 -1 7)", "terminations": ["O, with Mg (out of MgInO) at 0.43 Å, O at 0.60 Å and InTiO at 1.33 Å beneath it as cut", "O, with InO (out of MgInO) at 0.44 Å and O at 1.16 Å beneath it as cut"]}, "method": {"name": "r²SCAN on a slab", "program": "dft"}, "notes": ["The cut isn't flat, but goes round some atoms.", "The cut breaks 11.3 In–O (2.15 to 2.29 Å), 9.7 Mg–O (2.02 to 2.22 Å) and 1.6 Ti–O (2.08 Å) bonds per nm², for the two new faces together.", "The slab's two sides differ, so its energy and stress are their means, and any pair of numbers is in the order of the terminations.", "The slab is bare and stoichiometric. A learned potential (PET-OMat) chose its cut.", "The remaining notes are on the crystal's structure and ground state.", "In a wide-gap oxide of Ti, V, Nb, Ta, Mo or W, the gap in r²SCAN is typically 0 to 15% below the measured edge of absorption, by our tests."], "caution": "Some of these results are doubtful; see the notes after them.", "structure": {"cell": {"a": 5.292, "c": 14.084}, "sites": [["Mg", "3a", 0, 0, 0], ["In", "3a", 0, 0, 0.2188], ["In", "3a", 0, 0, 0.7144], ["Ti", "3a", 0, 0, 0.502], ["O", "9b", 0.0045, 0.3776, 0.772], ["O", "9b", 0.0237, 0.7215, 0.6011]], "relaxed_in": "r²SCAN", "starting_structure": "a calculated one from the Alexandria database", "slab": {"atoms": 90, "thickness_A": 16.6, "surface_cell": {"a": 5.29, "b": 11.98, "gamma": 102.8}}}, "values": {"mean_surface_energy_J_per_m2": null, "ionisation_energy_eV": null, "electron_affinity_eV": null}, "ground_state": {"method": "r²SCAN", "program": "dft", "energy_above_hull_meV_per_atom": 54, "magnetic_order": "none"}, "notes_on_the_results": {"notes": ["As cut, the slab has an electric field inside, from a polar cut or from charge that passes between its sides, and it wasn't relaxed. Another termination of this face needn't have one. Such a field tilts a slab's levels, and makes its energy depend on its thickness. So its figures are unreliable, and none is given as a value."], "on_the_method": {"known_error": "None applies, since it gives no value."}}, "run_times": {"this_property": ["The learned potential PET-OMat, first guess at the structure, which DFT may not use (10 atoms): 11 s on 4 vCPUs (AMD EPYC).", "The learned potential PET-OMat, screening and relaxations of candidate slabs, 6 runs (at most 128 atoms): from 59 s (1 face) to 11 min (14 faces) on 16 vCPUs (AMD EPYC), summing to 19 min.", "r²SCAN single point, 20 runs: from 14 s (20 atoms, 72 k-points) to 6.2 min (90 atoms, 55 k-points, cell with vacuum) on 16 vCPUs, summing to 34 min.", "r²SCAN single point, 7 runs: from 12 s (10 atoms, 108 k-points) to 57 s (40 atoms, 6 k-points, cell with vacuum) on 4 vCPUs (Intel Xeon), summing to 2.2 min.", "r²SCAN relaxation in a fixed cell, 2 runs (9 k-points, cell with vacuum): 37 s (40 atoms, 6 steps) and 1.8 min (60 atoms, 7 steps) on 16 vCPUs (Intel Xeon).", "r²SCAN single point with band energies (60 atoms, 12 k-points, bands at 29 k-points, cell with vacuum): 1.9 min on 16 vCPUs (Intel Xeon).", "r²SCAN single point with band energies (10 atoms, 4×4×4 k-mesh, bands at 1 k-point): 6 s on 4 vCPUs (Intel Xeon).", "HSE06 single point with band energies (10 atoms, 4×4×4 k-mesh, bands at 2 k-points): 17 s on 16 vCPUs (AMD EPYC).", "HSE06 single point (40 atoms, 6 k-points, cell with vacuum): 73 s on 16 vCPUs (Intel Xeon).", "Together these used 16 vCPU-hours.", "These runs were for 7 cuts of its faces together."]}}